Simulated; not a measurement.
{"material": "amorphous Be₂Y₂O₅ on GaN", "family": "amorphous insulators on GaN and silicon carbide", "design": {"channel": "GaN", "host": "Be", "guest": "Y", "share": 0.5, "nitrogen": 0}, "what": "one periodic stack of amorphous Be₂Y₂O₅ and GaN(0001), with two interfaces", "formula": "Be28Ga120Y28H18N120O79", "method": "Quenched from the melt with the learned potential PET-MAD, and partly relaxed in r²SCAN with the channel's inner planes held. The barriers use this stack's line-up, HSE06 edges for the channel, and dielectric-dependent PBE0 edges for the vibrating glass. The channel is two mirrored halves, whose backs are capped with hydrogen and face each other across a gap.", "check_against_measurements": {"summary": "Barriers for holes were compared with 18 photoemission values from three groups, mostly of simple oxides on GaN. A change of insulator within one group's values was 0.63 eV off, against 1.03 eV for predicting no change, but among the metal oxides alone it was hardly better than predicting no change. Barriers for electrons failed the same check (1.6 eV off, no better than no change), and oxynitrides, the interface's own dipole and the other properties are unchecked.", "properties": {"barrier for holes": {"bar": "missed, with an error in a change of 0.63 eV, where 0.5 was allowed and predicting no change gives 1.03", "least_change_taken_as_resolved": "0.65 eV"}}, "failed": {"barrier for electrons": "an error in a change of 1.63 eV, against a bar of 0.50 and 1.60 for predicting no change"}}, "known_limit": "Against 12 measured cases on GaN and SiC, ten of this method's conduction edges were within about 0.8 eV, as often high as low. MgO's was about 3 eV too low, and that of an oxide of Al and Ti 1.5 eV too high. So a change in the barrier for electrons between insulators was no better than predicting none.", "caveats": ["By our own rule, a cell is partly crystallised if its cations' strongest Bragg peak is over half a perfect crystal's. Glassy ones have 0.15 to 0.4 of it, and some lie between.", "The hybrid's gaps of these glasses can miss those of real films by about 2 eV either way. Silica's is 9.9 eV against a measured 8.9 (Afanas'ev and Stesmans, 2000), and MgO's barriers on GaN are 2.3 eV for holes and 0.1 for electrons, against a measured 1.2 and 2.8 (Supardan and colleagues, 2019)."], "quench_ps": 13.8, "partly_crystallised": false, "strongest_bragg_peak_of_the_cations": 0.195, "barriers_ev": {"electrons": 2.228, "holes": 1.196}, "r2scan_gap_at_one_k_point_ev": 2.116, "largest_force_left_ev_angstrom": 0.101, "structure_from_learned_potential": {"lattice_angstrom": [[9.567, 5.524, 0.0], [-9.567, 5.524, 0.0], [0.0, 0.0, 46.078]], "sites_fractional": [["Ga", 0.0088, 0.5024, 0.6121], ["Ga", 0.1713, 0.8337, 0.6078], ["Ga", 0.0044, 0.9993, 0.6081], ["Ga", 0.1726, 0.3291, 0.6105], ["Ga", 0.3376, 0.6695, 0.6072], ["Ga", 0.337, 0.163, 0.6073], ["Ga", 0.505, 0.5, 0.6019], ["Ga", 0.6692, 0.8354, 0.6085], ["Ga", 0.5074, 0.0069, 0.6082], ["Ga", 0.6793, 0.3355, 0.6077], ["Ga", 0.8352, 0.6634, 0.61], ["Ga", 0.8454, 0.1665, 0.6127], ["N", 0.1695, 0.6662, 0.5948], ["N", 0.3386, 0.9989, 0.5936], ["N", 0.1725, 0.1671, 0.5943], ["N", 0.3358, 0.4976, 0.5952], ["N", 0.5039, 0.8373, 0.5945], ["N", 0.5067, 0.333, 0.5952], ["N", 0.6705, 0.6682, 0.5948], ["N", 0.8368, 0.0005, 0.5951], ["N", 0.6795, 0.1684, 0.5953], ["N", 0.8433, 0.5023, 0.595], ["N", 0.0005, 0.8305, 0.5952], ["N", 0.0081, 0.3347, 0.597], ["Ga", 0.1657, 0.6659, 0.5527], ["Ga", 0.3339, 0.9991, 0.5519], ["Ga", 0.1669, 0.1669, 0.5524], ["Ga", 0.3315, 0.499, 0.5519], ["Ga", 0.5007, 0.8344, 0.5524], ["Ga", 0.5008, 0.3316, 0.5517], ["Ga", 0.6693, 0.6689, 0.5518], ["Ga", 0.834, 0.0014, 0.5529], ["Ga", 0.6692, 0.1664, 0.5529], ["Ga", 0.8357, 0.5008, 0.5529], ["Ga", 0.9999, 0.833, 0.5528], ["Ga", 0.0002, 0.3334, 0.5539], ["N", 0.0, 0.5, 0.5387], ["N", 0.1667, 0.8333, 0.5387], ["N", 0.0, 0.0, 0.5387], ["N", 0.1667, 0.3333, 0.5387], ["N", 0.3333, 0.6667, 0.5387], ["N", 0.3333, 0.1667, 0.5387], ["N", 0.5, 0.5, 0.5387], ["N", 0.6667, 0.8333, 0.5387], ["N", 0.5, 0.0, 0.5387], ["N", 0.6667, 0.3333, 0.5387], ["N", 0.8333, 0.6667, 0.5387], ["N", 0.8333, 0.1667, 0.5387], ["Ga", 0.0, 0.5, 0.4962], ["Ga", 0.1667, 0.8333, 0.4962], ["Ga", 0.0, 0.0, 0.4962], ["Ga", 0.1667, 0.3333, 0.4962], ["Ga", 0.3333, 0.6667, 0.4962], ["Ga", 0.3333, 0.1667, 0.4962], ["Ga", 0.5, 0.5, 0.4962], ["Ga", 0.6667, 0.8333, 0.4962], ["Ga", 0.5, 0.0, 0.4962], ["Ga", 0.6667, 0.3333, 0.4962], ["Ga", 0.8333, 0.6667, 0.4962], ["Ga", 0.8333, 0.1667, 0.4962], ["N", 0.1667, 0.6667, 0.4823], ["N", 0.3333, 1.0, 0.4823], ["N", 0.1667, 0.1667, 0.4823], ["N", 0.3333, 0.5, 0.4823], ["N", 0.5, 0.8333, 0.4823], ["N", 0.5, 0.3333, 0.4823], ["N", 0.6667, 0.6667, 0.4823], ["N", 0.8333, 1.0, 0.4823], ["N", 0.6667, 0.1667, 0.4823], ["N", 0.8333, 0.5, 0.4823], ["N", 0.0, 0.8333, 0.4823], ["N", 1.0, 0.3333, 0.4823], ["Ga", 0.1667, 0.6667, 0.4398], ["Ga", 0.3333, 1.0, 0.4398], ["Ga", 0.1667, 0.1667, 0.4398], ["Ga", 0.3333, 0.5, 0.4398], ["Ga", 0.5, 0.8333, 0.4398], ["Ga", 0.5, 0.3333, 0.4398], ["Ga", 0.6667, 0.6667, 0.4398], ["Ga", 0.8333, 1.0, 0.4398], ["Ga", 0.6667, 0.1667, 0.4398], ["Ga", 0.8333, 0.5, 0.4398], ["Ga", 0.0, 0.8333, 0.4398], ["Ga", 1.0, 0.3333, 0.4398], ["N", 0.0, 0.5, 0.4259], ["N", 0.1667, 0.8333, 0.4259], ["N", 0.0, 0.0, 0.4259], ["N", 0.1667, 0.3333, 0.4259], ["N", 0.3333, 0.6667, 0.4259], ["N", 0.3333, 0.1667, 0.4259], ["N", 0.5, 0.5, 0.4259], ["N", 0.6667, 0.8333, 0.4259], ["N", 0.5, 0.0, 0.4259], ["N", 0.6667, 0.3333, 0.4259], ["N", 0.8333, 0.6667, 0.4259], ["N", 0.8333, 0.1667, 0.4259], ["Ga", 0.0, 0.5, 0.3835], ["Ga", 0.1667, 0.8333, 0.3835], ["Ga", 0.0, 0.0, 0.3835], ["Ga", 0.1667, 0.3333, 0.3835], ["Ga", 0.3333, 0.6667, 0.3835], ["Ga", 0.3333, 0.1667, 0.3835], ["Ga", 0.5, 0.5, 0.3835], ["Ga", 0.6667, 0.8333, 0.3835], ["Ga", 0.5, 0.0, 0.3835], ["Ga", 0.6667, 0.3333, 0.3835], ["Ga", 0.8333, 0.6667, 0.3835], ["Ga", 0.8333, 0.1667, 0.3835], ["N", 0.1667, 0.6667, 0.3696], ["N", 0.3333, 1.0, 0.3696], ["N", 0.1667, 0.1667, 0.3696], ["N", 0.3333, 0.5, 0.3696], ["N", 0.5, 0.8333, 0.3696], ["N", 0.5, 0.3333, 0.3696], ["N", 0.6667, 0.6667, 0.3696], ["N", 0.8333, 1.0, 0.3696], ["N", 0.6667, 0.1667, 0.3696], ["N", 0.8333, 0.5, 0.3696], ["N", 0.0, 0.8333, 0.3696], ["N", 1.0, 0.3333, 0.3696], ["H", 0.3333, 1.0, 0.3474], ["H", 0.1667, 0.1667, 0.3474], ["H", 0.3333, 0.5, 0.3474], ["H", 0.5, 0.8333, 0.3474], ["H", 0.6667, 0.6667, 0.3474], ["H", 0.6667, 0.1667, 0.3474], ["H", 0.8333, 0.5, 0.3474], ["H", 0.0, 0.8333, 0.3474], ["H", 1.0, 0.3333, 0.3474], ["Ga", 0.9952, 0.4955, 0.9997], ["Ga", 0.1651, 0.8355, 0.0001], ["Ga", 0.9884, 0.9988, 0.0006], ["Ga", 0.1594, 0.3305, 0.9993], ["Ga", 0.3277, 0.6642, 0.9989], ["Ga", 0.3304, 0.1667, 0.0008], ["Ga", 0.4998, 0.5046, 0.0003], ["Ga", 0.6636, 0.835, 0.0029], ["Ga", 0.5001, 0.0004, 0.9997], ["Ga", 0.6594, 0.3323, 0.9955], ["Ga", 0.8308, 0.6704, 0.9977], ["Ga", 0.8323, 0.1688, 0.003], ["N", 0.1613, 0.6661, 0.0132], ["N", 0.3332, 0.0018, 0.0141], ["N", 0.1628, 0.1646, 0.0131], ["N", 0.3288, 0.4976, 0.0132], ["N", 0.4922, 0.8318, 0.0143], ["N", 0.4972, 0.3344, 0.0128], ["N", 0.666, 0.6682, 0.0146], ["N", 0.8286, 0.0016, 0.0167], ["N", 0.6625, 0.1698, 0.013], ["N", 0.8265, 0.4987, 0.0113], ["N", 0.9972, 0.834, 0.013], ["N", 0.9992, 0.3344, 0.0156], ["Ga", 0.1661, 0.6664, 0.0559], ["Ga", 0.3335, 0.0, 0.0564], ["Ga", 0.1662, 0.1666, 0.056], ["Ga", 0.3327, 0.4997, 0.0559], ["Ga", 0.4985, 0.8331, 0.0564], ["Ga", 0.5006, 0.3336, 0.0557], ["Ga", 0.6672, 0.6667, 0.0565], ["Ga", 0.8332, 0.0003, 0.0577], ["Ga", 0.6657, 0.1675, 0.0559], ["Ga", 0.8319, 0.4995, 0.0549], ["Ga", 0.9993, 0.8329, 0.0558], ["Ga", 0.0006, 0.334, 0.057], ["N", 0.0, 0.5, 0.0703], ["N", 0.1667, 0.8333, 0.0703], ["N", 0.0, 0.0, 0.0703], ["N", 0.1667, 0.3333, 0.0703], ["N", 0.3333, 0.6667, 0.0703], ["N", 0.3333, 0.1667, 0.0703], ["N", 0.5, 0.5, 0.0703], ["N", 0.6667, 0.8333, 0.0703], ["N", 0.5, 0.0, 0.0703], ["N", 0.6667, 0.3333, 0.0703], ["N", 0.8333, 0.6667, 0.0703], ["N", 0.8333, 0.1667, 0.0703], ["Ga", 0.0, 0.5, 0.1127], ["Ga", 0.1667, 0.8333, 0.1127], ["Ga", 0.0, 0.0, 0.1127], ["Ga", 0.1667, 0.3333, 0.1127], ["Ga", 0.3333, 0.6667, 0.1127], ["Ga", 0.3333, 0.1667, 0.1127], ["Ga", 0.5, 0.5, 0.1127], ["Ga", 0.6667, 0.8333, 0.1127], ["Ga", 0.5, 0.0, 0.1127], ["Ga", 0.6667, 0.3333, 0.1127], ["Ga", 0.8333, 0.6667, 0.1127], ["Ga", 0.8333, 0.1667, 0.1127], ["N", 0.1667, 0.6667, 0.1266], ["N", 0.3333, 1.0, 0.1266], ["N", 0.1667, 0.1667, 0.1266], ["N", 0.3333, 0.5, 0.1266], ["N", 0.5, 0.8333, 0.1266], ["N", 0.5, 0.3333, 0.1266], ["N", 0.6667, 0.6667, 0.1266], ["N", 0.8333, 1.0, 0.1266], ["N", 0.6667, 0.1667, 0.1266], ["N", 0.8333, 0.5, 0.1266], ["N", 0.0, 0.8333, 0.1266], ["N", 1.0, 0.3333, 0.1266], ["Ga", 0.1667, 0.6667, 0.1691], ["Ga", 0.3333, 1.0, 0.1691], ["Ga", 0.1667, 0.1667, 0.1691], ["Ga", 0.3333, 0.5, 0.1691], ["Ga", 0.5, 0.8333, 0.1691], ["Ga", 0.5, 0.3333, 0.1691], ["Ga", 0.6667, 0.6667, 0.1691], ["Ga", 0.8333, 1.0, 0.1691], ["Ga", 0.6667, 0.1667, 0.1691], ["Ga", 0.8333, 0.5, 0.1691], ["Ga", 0.0, 0.8333, 0.1691], ["Ga", 1.0, 0.3333, 0.1691], ["N", 0.0, 0.5, 0.183], ["N", 0.1667, 0.8333, 0.183], ["N", 0.0, 0.0, 0.183], ["N", 0.1667, 0.3333, 0.183], ["N", 0.3333, 0.6667, 0.183], ["N", 0.3333, 0.1667, 0.183], ["N", 0.5, 0.5, 0.183], ["N", 0.6667, 0.8333, 0.183], ["N", 0.5, 0.0, 0.183], ["N", 0.6667, 0.3333, 0.183], ["N", 0.8333, 0.6667, 0.183], ["N", 0.8333, 0.1667, 0.183], ["Ga", 0.0, 0.5, 0.2255], ["Ga", 0.1667, 0.8333, 0.2255], ["Ga", 0.0, 0.0, 0.2255], ["Ga", 0.1667, 0.3333, 0.2255], ["Ga", 0.3333, 0.6667, 0.2255], ["Ga", 0.3333, 0.1667, 0.2255], ["Ga", 0.5, 0.5, 0.2255], ["Ga", 0.6667, 0.8333, 0.2255], ["Ga", 0.5, 0.0, 0.2255], ["Ga", 0.6667, 0.3333, 0.2255], ["Ga", 0.8333, 0.6667, 0.2255], ["Ga", 0.8333, 0.1667, 0.2255], ["N", 0.1667, 0.6667, 0.2393], ["N", 0.3333, 1.0, 0.2393], ["N", 0.1667, 0.1667, 0.2393], ["N", 0.3333, 0.5, 0.2393], ["N", 0.5, 0.8333, 0.2393], ["N", 0.5, 0.3333, 0.2393], ["N", 0.6667, 0.6667, 0.2393], ["N", 0.8333, 1.0, 0.2393], ["N", 0.6667, 0.1667, 0.2393], ["N", 0.8333, 0.5, 0.2393], ["N", 0.0, 0.8333, 0.2393], ["N", 1.0, 0.3333, 0.2393], ["H", 0.3333, 1.0, 0.2615], ["H", 0.1667, 0.1667, 0.2615], ["H", 0.3333, 0.5, 0.2615], ["H", 0.5, 0.8333, 0.2615], ["H", 0.6667, 0.6667, 0.2615], ["H", 0.6667, 0.1667, 0.2615], ["H", 0.8333, 0.5, 0.2615], ["H", 0.0, 0.8333, 0.2615], ["H", 1.0, 0.3333, 0.2615], ["O", 0.9186, 0.9019, 0.9066], ["O", 0.8348, 0.2307, 0.7321], ["O", 0.8469, 0.1761, 0.9632], ["O", 0.5159, 0.5179, 0.9603], ["Y", 0.841, 0.6226, 0.8192], ["Be", 0.1803, 0.5161, 0.8471], ["Be", 0.0129, 0.9077, 0.8329], ["Be", 0.5877, 0.184, 0.6624], ["O", 0.4132, 0.2687, 0.7289], ["O", 0.3844, 0.0038, 0.7379], ["O", 0.2182, 0.0134, 0.6929], ["Be", 0.0747, 0.5238, 0.7954], ["Y", 0.5666, 0.7493, 0.7434], ["O", 0.8118, 0.6338, 0.6491], ["O", 0.7917, 0.4935, 0.8562], ["Y", 0.4784, 0.2861, 0.8092], ["Y", 0.427, 0.5905, 0.8195], ["Be", 0.8665, 0.7413, 0.9241], ["O", 0.319, 0.7953, 0.903], ["O", 0.8107, 0.6793, 0.9581], ["O", 0.1967, 0.8631, 0.9602], ["O", 0.0606, 0.376, 0.8598], ["O", 0.3203, 0.1541, 0.7788], ["Y", 0.9676, 0.7599, 0.7522], ["O", 0.439, 0.3308, 0.914], ["Y", 0.233, 0.51, 0.6785], ["O", 0.19, 0.5234, 0.9065], ["O", 0.1613, 0.2687, 0.9015], ["O", 0.9503, 0.0049, 0.9619], ["Y", 0.3252, 0.4595, 0.9309], ["Be", 0.4157, 0.1533, 0.7516], ["O", 0.9416, 0.3114, 0.9146], ["O", 0.3192, 0.6413, 0.8567], ["O", 0.0333, 0.8417, 0.7991], ["O", 0.6102, 0.5233, 0.8014], ["O", 0.8664, 0.1755, 0.8112], ["Y", 0.0057, 0.6971, 0.6786], ["O", 0.1727, 0.8467, 0.6476], ["O", 0.135, 0.7619, 0.7209], ["Y", 0.7265, 0.2038, 0.9265], ["O", 0.069, 0.4558, 0.7084], ["O", 0.819, 0.5004, 0.6934], ["Be", 0.9931, 0.3253, 0.949], ["O", 0.744, 0.008, 0.92], ["O", 0.2807, 0.3944, 0.716], ["O", 0.524, 0.0344, 0.6483], ["O", 0.5917, 0.2322, 0.7611], ["Y", 0.5076, 0.9553, 0.8058], ["O", 0.8346, 0.8214, 0.8305], ["O", 0.0364, 0.12, 0.6973], ["O", 0.6024, 0.8315, 0.8263], ["O", 0.1844, 0.3127, 0.6519], ["Y", 0.1174, 0.0914, 0.9315], ["O", 0.0288, 0.5114, 0.6523], ["Y", 0.8421, 0.3283, 0.8502], ["O", 0.1382, 0.3163, 0.959], ["Be", 0.5977, 0.6819, 0.8898], ["O", 0.1884, 0.0049, 0.8956], ["O", 0.6608, 0.8358, 0.6481], ["O", 0.7904, 0.5446, 0.761], ["O", 0.6526, 0.9696, 0.7698], ["O", 0.3365, 0.1385, 0.6464], ["Be", 0.6706, 0.5864, 0.7698], ["O", 0.113, 0.6775, 0.7803], ["Y", 0.4944, 0.845, 0.6717], ["O", 0.5452, 0.5316, 0.7441], ["Y", 0.8321, 0.9248, 0.6791], ["Be", 0.6606, 0.6078, 0.9461], ["Be", 0.3369, 0.0007, 0.9563], ["O", 0.6593, 0.2395, 0.8828], ["Be", 0.4747, 0.2796, 0.9426], ["O", 0.0541, 0.1338, 0.7729], ["O", 0.9877, 0.7219, 0.9114], ["O", 0.0551, 0.4147, 0.7685], ["Be", 0.0759, 0.9935, 0.7086], ["Y", 0.3372, 0.2597, 0.6842], ["O", 0.9367, 0.8349, 0.7034], ["Y", 0.0976, 0.2691, 0.8129], ["Y", 0.051, 0.2684, 0.7349], ["O", 0.0736, 0.0757, 0.8351], ["O", 0.6709, 0.8711, 0.9645], ["O", 0.6268, 0.2028, 0.6946], ["Y", 0.8661, 0.3337, 0.6835], ["O", 0.5267, 0.9838, 0.8561], ["O", 0.2942, 0.8803, 0.8168], ["O", 0.6894, 0.3309, 0.6474], ["Be", 0.1571, 0.8083, 0.8001], ["Be", 0.8087, 0.01, 0.953], ["O", 0.0104, 0.0205, 0.6472], ["O", 0.6318, 0.2046, 0.8216], ["Y", 0.6461, 0.4034, 0.7244], ["Be", 0.0802, 0.3647, 0.8953], ["Be", 0.2378, 0.9938, 0.6606], ["O", 0.8901, 0.1744, 0.6533], ["O", 0.4168, 0.1572, 0.8529], ["Be", 0.1671, 0.0856, 0.7679], ["O", 0.0008, 0.47, 0.9605], ["Be", 0.2351, 0.9383, 0.7237], ["Be", 0.322, 0.6534, 0.8906], ["O", 0.0529, 0.8254, 0.8561], ["O", 0.9226, 0.4668, 0.8108], ["Y", 0.2836, 0.9035, 0.8652], ["O", 0.7584, 0.7668, 0.7662], ["Y", 0.2436, 0.1916, 0.8667], ["O", 0.6237, 0.3113, 0.9543], ["O", 0.3288, 0.6607, 0.9589], ["Be", 0.7071, 0.4815, 0.666], ["O", 0.4046, 0.6883, 0.7748], ["O", 0.4813, 0.0057, 0.9579], ["O", 0.4615, 0.6565, 0.9053], ["Be", 0.5574, 0.1477, 0.8557], ["Be", 0.7984, 0.9325, 0.9006], ["Y", 0.1268, 0.6608, 0.9325], ["O", 0.3287, 0.3534, 0.8289], ["Be", 0.6979, 0.7702, 0.8476], ["Be", 0.0393, 0.1668, 0.6613], ["O", 0.6894, 0.6389, 0.9124], ["Be", 0.4045, 0.4056, 0.7339], ["Y", 0.211, 0.6302, 0.744], ["O", 0.3789, 0.694, 0.7084], ["Y", 0.6094, 0.0691, 0.731], ["Y", 0.827, 0.9577, 0.7954], ["Y", 0.8109, 0.2976, 0.7794], ["O", 0.3356, 0.1478, 0.9584], ["Y", 0.501, 0.8333, 0.9348], ["Be", 0.5964, 0.8949, 0.8569], ["O", 0.3497, 0.6678, 0.6464], ["O", 0.1271, 0.9857, 0.7414], ["O", 0.5932, 0.6095, 0.8587], ["O", 0.6859, 0.8512, 0.8765], ["O", 0.1882, 0.505, 0.814], ["O", 0.6571, 0.9161, 0.7065], ["Be", 0.0298, 0.8543, 0.8899], ["O", 0.5543, 0.4262, 0.6794], ["Y", 0.6273, 0.4484, 0.8854]]}, "structure_after_r2scan": {"lattice_angstrom": [[9.567, 5.524, 0.0], [-9.567, 5.524, 0.0], [0.0, 0.0, 46.078]], "sites_fractional": [["Ga", 0.0048, 0.5004, 0.6122], ["Ga", 0.168, 0.8316, 0.6083], ["Ga", 0.0006, 0.9973, 0.6084], ["Ga", 0.169, 0.3268, 0.6107], ["Ga", 0.3344, 0.6673, 0.6076], ["Ga", 0.3335, 0.1606, 0.608], ["Ga", 0.5027, 0.4988, 0.6026], ["Ga", 0.6657, 0.8334, 0.6088], ["Ga", 0.5041, 0.0047, 0.6084], ["Ga", 0.6754, 0.3334, 0.6083], ["Ga", 0.831, 0.6606, 0.6101], ["Ga", 0.8416, 0.1648, 0.6129], ["N", 0.1666, 0.6645, 0.595], ["N", 0.3354, 0.9972, 0.5938], ["N", 0.1695, 0.1651, 0.5946], ["N", 0.3332, 0.4958, 0.5955], ["N", 0.5007, 0.8351, 0.5946], ["N", 0.5033, 0.331, 0.5954], ["N", 0.6677, 0.6669, 0.5947], ["N", 0.8335, 0.9991, 0.5952], ["N", 0.6762, 0.1668, 0.5955], ["N", 0.8394, 0.4997, 0.5951], ["N", 0.9975, 0.8286, 0.5954], ["N", 0.0052, 0.333, 0.597], ["Ga", 0.1653, 0.6659, 0.5529], ["Ga", 0.3335, 0.9989, 0.5522], ["Ga", 0.1667, 0.1667, 0.5526], ["Ga", 0.3312, 0.4989, 0.5522], ["Ga", 0.5003, 0.8343, 0.5526], ["Ga", 0.5005, 0.3314, 0.552], ["Ga", 0.6689, 0.6687, 0.552], ["Ga", 0.8335, 0.0011, 0.5531], ["Ga", 0.669, 0.1663, 0.5531], ["Ga", 0.8353, 0.5005, 0.5531], ["Ga", 0.9995, 0.8328, 0.553], ["Ga", 0.9999, 0.3333, 0.5541], ["N", 0.0, 0.5, 0.5387], ["N", 0.1667, 0.8333, 0.5387], ["N", 0.0, 0.0, 0.5387], ["N", 0.1667, 0.3333, 0.5387], ["N", 0.3333, 0.6667, 0.5387], ["N", 0.3333, 0.1667, 0.5387], ["N", 0.5, 0.5, 0.5387], ["N", 0.6667, 0.8333, 0.5387], ["N", 0.5, 0.0, 0.5387], ["N", 0.6667, 0.3333, 0.5387], ["N", 0.8333, 0.6667, 0.5387], ["N", 0.8333, 0.1667, 0.5387], ["Ga", 0.0, 0.5, 0.4962], ["Ga", 0.1667, 0.8333, 0.4962], ["Ga", 0.0, 0.0, 0.4962], ["Ga", 0.1667, 0.3333, 0.4962], ["Ga", 0.3333, 0.6667, 0.4962], ["Ga", 0.3333, 0.1667, 0.4962], ["Ga", 0.5, 0.5, 0.4962], ["Ga", 0.6667, 0.8333, 0.4962], ["Ga", 0.5, 0.0, 0.4962], ["Ga", 0.6667, 0.3333, 0.4962], ["Ga", 0.8333, 0.6667, 0.4962], ["Ga", 0.8333, 0.1667, 0.4962], ["N", 0.1667, 0.6667, 0.4823], ["N", 0.3333, 1.0, 0.4823], ["N", 0.1667, 0.1667, 0.4823], ["N", 0.3333, 0.5, 0.4823], ["N", 0.5, 0.8333, 0.4823], ["N", 0.5, 0.3333, 0.4823], ["N", 0.6667, 0.6667, 0.4823], ["N", 0.8333, 1.0, 0.4823], ["N", 0.6667, 0.1667, 0.4823], ["N", 0.8333, 0.5, 0.4823], ["N", 0.0, 0.8333, 0.4823], ["N", 1.0, 0.3333, 0.4823], ["Ga", 0.1667, 0.6667, 0.4398], ["Ga", 0.3333, 1.0, 0.4398], ["Ga", 0.1667, 0.1667, 0.4398], ["Ga", 0.3333, 0.5, 0.4398], ["Ga", 0.5, 0.8333, 0.4398], ["Ga", 0.5, 0.3333, 0.4398], ["Ga", 0.6667, 0.6667, 0.4398], ["Ga", 0.8333, 1.0, 0.4398], ["Ga", 0.6667, 0.1667, 0.4398], ["Ga", 0.8333, 0.5, 0.4398], ["Ga", 0.0, 0.8333, 0.4398], ["Ga", 1.0, 0.3333, 0.4398], ["N", 0.0, 0.5, 0.4259], ["N", 0.1667, 0.8333, 0.4259], ["N", 0.0, 0.0, 0.4259], ["N", 0.1667, 0.3333, 0.4259], ["N", 0.3333, 0.6667, 0.4259], ["N", 0.3333, 0.1667, 0.4259], ["N", 0.5, 0.5, 0.4259], ["N", 0.6667, 0.8333, 0.4259], ["N", 0.5, 0.0, 0.4259], ["N", 0.6667, 0.3333, 0.4259], ["N", 0.8333, 0.6667, 0.4259], ["N", 0.8333, 0.1667, 0.4259], ["Ga", 0.0, 0.5, 0.3835], ["Ga", 0.1667, 0.8333, 0.3835], ["Ga", 0.0, 0.0, 0.3835], ["Ga", 0.1667, 0.3333, 0.3835], ["Ga", 0.3333, 0.6667, 0.3835], ["Ga", 0.3333, 0.1667, 0.3835], ["Ga", 0.5, 0.5, 0.3835], ["Ga", 0.6667, 0.8333, 0.3835], ["Ga", 0.5, 0.0, 0.3835], ["Ga", 0.6667, 0.3333, 0.3835], ["Ga", 0.8333, 0.6667, 0.3835], ["Ga", 0.8333, 0.1667, 0.3835], ["N", 0.1667, 0.6667, 0.3696], ["N", 0.3333, 1.0, 0.3696], ["N", 0.1667, 0.1667, 0.3696], ["N", 0.3333, 0.5, 0.3696], ["N", 0.5, 0.8333, 0.3696], ["N", 0.5, 0.3333, 0.3696], ["N", 0.6667, 0.6667, 0.3696], ["N", 0.8333, 1.0, 0.3696], ["N", 0.6667, 0.1667, 0.3696], ["N", 0.8333, 0.5, 0.3696], ["N", 0.0, 0.8333, 0.3696], ["N", 1.0, 0.3333, 0.3696], ["H", 0.3333, 1.0, 0.3474], ["H", 0.1667, 0.1667, 0.3474], ["H", 0.3333, 0.5, 0.3474], ["H", 0.5, 0.8333, 0.3474], ["H", 0.6667, 0.6667, 0.3474], ["H", 0.6667, 0.1667, 0.3474], ["H", 0.8333, 0.5, 0.3474], ["H", 0.0, 0.8333, 0.3474], ["H", 1.0, 0.3333, 0.3474], ["Ga", 0.9971, 0.497, 0.9995], ["Ga", 0.1667, 0.8361, 0.0003], ["Ga", 0.9897, 0.9999, 0.0004], ["Ga", 0.1611, 0.332, 0.9992], ["Ga", 0.3292, 0.6656, 0.9988], ["Ga", 0.3323, 0.1676, 0.0013], ["Ga", 0.5024, 0.5075, 0.0005], ["Ga", 0.6656, 0.837, 0.0028], ["Ga", 0.5007, 0.0016, 0.9995], ["Ga", 0.6614, 0.3334, 0.9961], ["Ga", 0.8324, 0.6717, 0.9974], ["Ga", 0.8338, 0.1701, 0.0027], ["N", 0.163, 0.6668, 0.0133], ["N", 0.3347, 0.0025, 0.0144], ["N", 0.1641, 0.166, 0.0131], ["N", 0.3302, 0.4989, 0.0131], ["N", 0.4938, 0.8332, 0.0142], ["N", 0.4991, 0.3364, 0.013], ["N", 0.6689, 0.6708, 0.0146], ["N", 0.8305, 0.0035, 0.0166], ["N", 0.6639, 0.1703, 0.0131], ["N", 0.8287, 0.5004, 0.0113], ["N", 0.9985, 0.8353, 0.0129], ["N", 0.0008, 0.3356, 0.0153], ["Ga", 0.1663, 0.6664, 0.0558], ["Ga", 0.3338, 0.0, 0.0565], ["Ga", 0.1661, 0.1668, 0.0559], ["Ga", 0.3327, 0.4998, 0.0557], ["Ga", 0.4985, 0.8333, 0.0563], ["Ga", 0.5008, 0.334, 0.0558], ["Ga", 0.6677, 0.6672, 0.0564], ["Ga", 0.8333, 0.0005, 0.0576], ["Ga", 0.6658, 0.1674, 0.0558], ["Ga", 0.8322, 0.4999, 0.0548], ["Ga", 0.9993, 0.8331, 0.0557], ["Ga", 0.0008, 0.3341, 0.0568], ["N", 0.0, 0.5, 0.0703], ["N", 0.1667, 0.8333, 0.0703], ["N", 0.0, 0.0, 0.0703], ["N", 0.1667, 0.3333, 0.0703], ["N", 0.3333, 0.6667, 0.0703], ["N", 0.3333, 0.1667, 0.0703], ["N", 0.5, 0.5, 0.0703], ["N", 0.6667, 0.8333, 0.0703], ["N", 0.5, 0.0, 0.0703], ["N", 0.6667, 0.3333, 0.0703], ["N", 0.8333, 0.6667, 0.0703], ["N", 0.8333, 0.1667, 0.0703], ["Ga", 0.0, 0.5, 0.1127], ["Ga", 0.1667, 0.8333, 0.1127], ["Ga", 0.0, 0.0, 0.1127], ["Ga", 0.1667, 0.3333, 0.1127], ["Ga", 0.3333, 0.6667, 0.1127], ["Ga", 0.3333, 0.1667, 0.1127], ["Ga", 0.5, 0.5, 0.1127], ["Ga", 0.6667, 0.8333, 0.1127], ["Ga", 0.5, 0.0, 0.1127], ["Ga", 0.6667, 0.3333, 0.1127], ["Ga", 0.8333, 0.6667, 0.1127], ["Ga", 0.8333, 0.1667, 0.1127], ["N", 0.1667, 0.6667, 0.1266], ["N", 0.3333, 1.0, 0.1266], ["N", 0.1667, 0.1667, 0.1266], ["N", 0.3333, 0.5, 0.1266], ["N", 0.5, 0.8333, 0.1266], ["N", 0.5, 0.3333, 0.1266], ["N", 0.6667, 0.6667, 0.1266], ["N", 0.8333, 1.0, 0.1266], ["N", 0.6667, 0.1667, 0.1266], ["N", 0.8333, 0.5, 0.1266], ["N", 0.0, 0.8333, 0.1266], ["N", 1.0, 0.3333, 0.1266], ["Ga", 0.1667, 0.6667, 0.1691], ["Ga", 0.3333, 1.0, 0.1691], ["Ga", 0.1667, 0.1667, 0.1691], ["Ga", 0.3333, 0.5, 0.1691], ["Ga", 0.5, 0.8333, 0.1691], ["Ga", 0.5, 0.3333, 0.1691], ["Ga", 0.6667, 0.6667, 0.1691], ["Ga", 0.8333, 1.0, 0.1691], ["Ga", 0.6667, 0.1667, 0.1691], ["Ga", 0.8333, 0.5, 0.1691], ["Ga", 0.0, 0.8333, 0.1691], ["Ga", 1.0, 0.3333, 0.1691], ["N", 0.0, 0.5, 0.183], ["N", 0.1667, 0.8333, 0.183], ["N", 0.0, 0.0, 0.183], ["N", 0.1667, 0.3333, 0.183], ["N", 0.3333, 0.6667, 0.183], ["N", 0.3333, 0.1667, 0.183], ["N", 0.5, 0.5, 0.183], ["N", 0.6667, 0.8333, 0.183], ["N", 0.5, 0.0, 0.183], ["N", 0.6667, 0.3333, 0.183], ["N", 0.8333, 0.6667, 0.183], ["N", 0.8333, 0.1667, 0.183], ["Ga", 0.0, 0.5, 0.2255], ["Ga", 0.1667, 0.8333, 0.2255], ["Ga", 0.0, 0.0, 0.2255], ["Ga", 0.1667, 0.3333, 0.2255], ["Ga", 0.3333, 0.6667, 0.2255], ["Ga", 0.3333, 0.1667, 0.2255], ["Ga", 0.5, 0.5, 0.2255], ["Ga", 0.6667, 0.8333, 0.2255], ["Ga", 0.5, 0.0, 0.2255], ["Ga", 0.6667, 0.3333, 0.2255], ["Ga", 0.8333, 0.6667, 0.2255], ["Ga", 0.8333, 0.1667, 0.2255], ["N", 0.1667, 0.6667, 0.2393], ["N", 0.3333, 1.0, 0.2393], ["N", 0.1667, 0.1667, 0.2393], ["N", 0.3333, 0.5, 0.2393], ["N", 0.5, 0.8333, 0.2393], ["N", 0.5, 0.3333, 0.2393], ["N", 0.6667, 0.6667, 0.2393], ["N", 0.8333, 1.0, 0.2393], ["N", 0.6667, 0.1667, 0.2393], ["N", 0.8333, 0.5, 0.2393], ["N", 0.0, 0.8333, 0.2393], ["N", 1.0, 0.3333, 0.2393], ["H", 0.3333, 1.0, 0.2615], ["H", 0.1667, 0.1667, 0.2615], ["H", 0.3333, 0.5, 0.2615], ["H", 0.5, 0.8333, 0.2615], ["H", 0.6667, 0.6667, 0.2615], ["H", 0.6667, 0.1667, 0.2615], ["H", 0.8333, 0.5, 0.2615], ["H", 0.0, 0.8333, 0.2615], ["H", 1.0, 0.3333, 0.2615], ["O", 0.9239, 0.9107, 0.9065], ["O", 0.8199, 0.2338, 0.7327], ["O", 0.8499, 0.1804, 0.9629], ["O", 0.5212, 0.5288, 0.9607], ["Y", 0.816, 0.6068, 0.8185], ["Be", 0.1813, 0.5189, 0.8467], ["Be", 0.9973, 0.9026, 0.8317], ["Be", 0.5752, 0.1784, 0.6626], ["O", 0.3979, 0.2622, 0.7293], ["O", 0.3701, 0.9941, 0.7381], ["O", 0.2052, 0.007, 0.6933], ["Be", 0.0702, 0.5253, 0.7954], ["Y", 0.5617, 0.7478, 0.7434], ["O", 0.8003, 0.6274, 0.649], ["O", 0.7991, 0.5088, 0.859], ["Y", 0.4626, 0.2721, 0.8087], ["Y", 0.4236, 0.5703, 0.8214], ["Be", 0.8698, 0.741, 0.9227], ["O", 0.3245, 0.7965, 0.9027], ["O", 0.815, 0.6804, 0.9575], ["O", 0.1993, 0.8609, 0.9606], ["O", 0.0604, 0.38, 0.8592], ["O", 0.3028, 0.1409, 0.7786], ["Y", 0.9529, 0.7507, 0.7526], ["O", 0.4448, 0.3386, 0.9171], ["Y", 0.2217, 0.5054, 0.6785], ["O", 0.1932, 0.5228, 0.9063], ["O", 0.1596, 0.264, 0.8989], ["O", 0.9537, 0.0097, 0.9619], ["Y", 0.3306, 0.4619, 0.9306], ["Be", 0.4001, 0.1437, 0.7519], ["O", 0.9433, 0.3143, 0.9139], ["O", 0.3233, 0.6378, 0.8569], ["O", 0.0144, 0.8231, 0.8004], ["O", 0.5892, 0.5121, 0.8017], ["O", 0.8543, 0.1757, 0.8106], ["Y", 0.9927, 0.6923, 0.6787], ["O", 0.1641, 0.8419, 0.6481], ["O", 0.1207, 0.7546, 0.7205], ["Y", 0.7273, 0.2057, 0.9264], ["O", 0.0569, 0.4535, 0.7084], ["O", 0.8055, 0.4965, 0.6941], ["Be", 0.9954, 0.3293, 0.9484], ["O", 0.7458, 0.011, 0.9196], ["O", 0.2673, 0.3912, 0.7165], ["O", 0.5169, 0.0298, 0.6485], ["O", 0.5736, 0.225, 0.7617], ["Y", 0.4667, 0.8891, 0.8022], ["O", 0.8254, 0.8075, 0.8317], ["O", 0.0256, 0.1153, 0.6975], ["O", 0.5981, 0.8192, 0.8264], ["O", 0.1753, 0.3083, 0.6522], ["Y", 0.1263, 0.1054, 0.9325], ["O", 0.0182, 0.5079, 0.6524], ["Y", 0.8429, 0.34, 0.8521], ["O", 0.1419, 0.3188, 0.9585], ["Be", 0.5992, 0.6811, 0.8901], ["O", 0.2034, 0.0136, 0.901], ["O", 0.6521, 0.8318, 0.6482], ["O", 0.7734, 0.5334, 0.7625], ["O", 0.6402, 0.9615, 0.7698], ["O", 0.3298, 0.134, 0.6471], ["Be", 0.6543, 0.5787, 0.77], ["O", 0.1081, 0.6751, 0.7793], ["Y", 0.4855, 0.8406, 0.6722], ["O", 0.5309, 0.5255, 0.7446], ["Y", 0.8219, 0.9217, 0.6793], ["Be", 0.6644, 0.6098, 0.9455], ["Be", 0.3361, 0.0004, 0.9557], ["O", 0.6542, 0.2401, 0.883], ["Be", 0.4779, 0.279, 0.9441], ["O", 0.0444, 0.1342, 0.7711], ["O", 0.9971, 0.7313, 0.9101], ["O", 0.0476, 0.4092, 0.7696], ["Be", 0.0622, 0.9865, 0.7089], ["Y", 0.3232, 0.2538, 0.6847], ["O", 0.9229, 0.8291, 0.7035], ["Y", 0.085, 0.2761, 0.8105], ["Y", 0.0342, 0.2639, 0.7347], ["O", 0.033, 0.0662, 0.8294], ["O", 0.6743, 0.8765, 0.9646], ["O", 0.6112, 0.1969, 0.695], ["Y", 0.8529, 0.3304, 0.6838], ["O", 0.5293, 0.9883, 0.8525], ["O", 0.274, 0.8644, 0.8188], ["O", 0.6791, 0.3261, 0.648], ["Be", 0.1414, 0.7972, 0.8009], ["Be", 0.8119, 0.0132, 0.9526], ["O", 0.002, 0.0171, 0.6474], ["O", 0.6423, 0.243, 0.8236], ["Y", 0.631, 0.3949, 0.7249], ["Be", 0.0832, 0.3647, 0.8941], ["Be", 0.2289, 0.989, 0.6611], ["O", 0.8821, 0.1719, 0.6536], ["O", 0.4073, 0.1522, 0.8525], ["Be", 0.1529, 0.0816, 0.7669], ["O", 0.005, 0.4736, 0.9603], ["Be", 0.2205, 0.9296, 0.7239], ["Be", 0.3257, 0.6536, 0.8906], ["O", 0.0803, 0.8881, 0.8578], ["O", 0.9217, 0.4718, 0.8115], ["Y", 0.2938, 0.9135, 0.8662], ["O", 0.7459, 0.7574, 0.7675], ["Y", 0.2039, 0.1529, 0.863], ["O", 0.6267, 0.3107, 0.9554], ["O", 0.3315, 0.6634, 0.9589], ["Be", 0.6946, 0.4769, 0.6664], ["O", 0.4003, 0.6959, 0.7758], ["O", 0.4815, 0.0062, 0.9578], ["O", 0.4648, 0.6576, 0.9058], ["Be", 0.5584, 0.1532, 0.8534], ["Be", 0.8, 0.9348, 0.9], ["Y", 0.1304, 0.6632, 0.9318], ["O", 0.31, 0.3363, 0.8287], ["Be", 0.6888, 0.7642, 0.8476], ["Be", 0.0291, 0.1624, 0.6615], ["O", 0.6935, 0.639, 0.9117], ["Be", 0.3905, 0.4, 0.7341], ["Y", 0.1982, 0.624, 0.7428], ["O", 0.3685, 0.6898, 0.7087], ["Y", 0.5985, 0.0659, 0.7321], ["Y", 0.8226, 0.9598, 0.7977], ["Y", 0.7943, 0.2977, 0.7815], ["O", 0.338, 0.1485, 0.9596], ["Y", 0.5041, 0.8356, 0.9348], ["Be", 0.5968, 0.8975, 0.8556], ["O", 0.3413, 0.6638, 0.6468], ["O", 0.1109, 0.9752, 0.7417], ["O", 0.5851, 0.6029, 0.8591], ["O", 0.6836, 0.8511, 0.8762], ["O", 0.1891, 0.5118, 0.8136], ["O", 0.648, 0.9122, 0.7069], ["Be", 0.0436, 0.8749, 0.8924], ["O", 0.5415, 0.4227, 0.6797], ["Y", 0.6147, 0.4384, 0.8846]]}, "definitions": "The barrier for holes is the channel's valence edge less the insulator's, and that for electrons is the insulator's conduction edge less the channel's. By our own rule, the glass's valence edge passes over one filled level for every 20 anions, which in oxides usually puts it 0.2 to 0.7 eV under the highest, and with nitrogen can put it further. Its conduction edge passes over up to as many empty levels that are spread over fewer than ten atoms.", "run_times": ["r²SCAN and HSE06 on the channel's crystal (4 atoms): 11 s on 16 vCPUs (Intel Xeon).", "melt, quench and vibrations of the glass with PET-MAD, 6 runs (117 atoms): 1,626 to 2,444 s each on 4 vCPUs (AMD EPYC).", "r²SCAN relaxation of the glass in the DFT code, 6 runs (117 atoms): 111 to 686 s each on 16 vCPUs (AMD EPYC, Intel Xeon).", "levels of the glass in the DFT code, once with HSE06 and twice with dielectric-dependent PBE0, 6 runs (117 atoms): 167 to 436 s each on 16 vCPUs (AMD EPYC, Intel Xeon).", "melt and quench of the insulator on the channel with PET-MAD, 10 runs (303 atoms): 709 to 1,813 s each on 16 vCPUs (AMD EPYC, Intel Xeon).", "r²SCAN relaxation of the stack in the DFT code, 10 runs (393 atoms): 286 to 1,005 s each on 16 vCPUs (AMD EPYC, Intel Xeon)."]}